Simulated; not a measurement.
{"formula": "Lu3AlO6", "space_group": "R-3", "property": "Seebeck coefficient against doping and temperature", "of": {"carriers": "electrons"}, "method": {"name": "Boltzmann equation at a constant relaxation time, on HSE06's bands with spin–orbit coupling, as our own script fitted them to its levels and r²SCAN's", "program": "The DFT code and BoltzTraP2 26.3.1", "known_error": "In our only tests with gaps over 1 eV in r²SCAN, on three oxides and TiCoSb, whose gaps reach 2.2 eV, it fell short of all 14 measured coefficients, typically by a third."}, "notes": ["BoltzTraP2 interpolated the bands from 124 k-points that symmetry leaves distinct, and misses further points near the edges by about 2 meV.", "Each mass is that of one parabolic band with as many electrons and the same conductivity or Seebeck coefficient.", "The values without an axis are for grains of all orientations side by side.", "While one sign of carrier conducts, the coefficient depends on how the relaxation time changes with energy, and not on its length. The second set of values has scattering in proportion to the density of states, which in doped crystals missed measurements by more, nearly always falling short, and sometimes had the wrong sign.", "The highest power factor is sought among the dopings of 10¹⁷ to 10²¹ per cm³ that give the coefficient the carriers' own sign, and leave the Fermi level within 0.5 eV of the gap.", "Doping only moves the Fermi level in the static crystal's bands, which is crude at 10²¹ per cm³. Phonon drag and polarons are left out, and whether the crystal can be so doped or so heated isn't calculated.", "The remaining notes are on the crystal's structure and ground state.", "The gap in r²SCAN is typically 20 to 30% too narrow, by our tests."], "caution": "Some of these results are doubtful; see the notes after them.", "values": {"net_doping_per_cm3": [1e+18, 1e+19, 1e+20, 1e+21], "seebeck_coefficient_microvolt_per_K": {"300 K": [-374, -186, -57, null], "600 K": [-466, -271, -107, null], "900 K": [-521, -325, -147, null]}, "seebeck_coefficient_with_scattering_by_density_of_states_microvolt_per_K": {"300 K": [-325, -144, -36, null], "600 K": [-415, -224, -74, null], "900 K": [-469, -274, -104, null]}, "seebeck_coefficient_by_axis_microvolt_per_K": {"a": {"300 K": [-374, -186, -57, null], "600 K": [-465, -271, -108, null], "900 K": [-521, -325, -148, null]}, "c": {"300 K": [-375, -187, -58, null], "600 K": [-466, -272, -106, null], "900 K": [-520, -324, -145, null]}}, "conductivity_over_relaxation_time_1e18_per_ohm_m_s": {"300 K": [0.07, 0.69, 6.4, null], "600 K": [0.067, 0.67, 6.4, null], "900 K": [0.065, 0.65, 6.2, null]}, "conductivity_over_relaxation_time_by_axis_1e18_per_ohm_m_s": {"a": {"300 K": [0.07, 0.69, 6.4, null], "600 K": [0.067, 0.67, 6.4, null], "900 K": [0.065, 0.64, 6.2, null]}, "c": {"300 K": [0.07, 0.69, 6.5, null], "600 K": [0.067, 0.67, 6.5, null], "900 K": [0.065, 0.65, 6.2, null]}}, "fermi_level_above_the_conduction_band_bottom_eV": {"300 K": [-0.05, 0.03, 0.19, null], "600 K": [-0.15, -0.02, 0.17, null], "900 K": [-0.27, -0.09, 0.15, null]}, "conductivity_mass_in_electron_masses": {"300 K": [0.4, 0.41, 0.44, null], "600 K": [0.42, 0.42, 0.44, null], "900 K": [0.43, 0.44, 0.46, null]}, "seebeck_mass_in_electron_masses": {"300 K": [0.39, 0.4, 0.42, null], "600 K": [0.4, 0.4, 0.42, null], "900 K": [0.41, 0.41, 0.43, null]}, "highest_power_factor_over_relaxation_time_1e10_W_per_m_K2_s": {"300 K": 2.6, "600 K": 7.4, "900 K": 13}, "doping_at_that_power_factor_per_cm3": {"300 K": 2e+19, "600 K": 7e+19, "900 K": 1e+20}, "seebeck_coefficient_at_that_power_factor_microvolt_per_K": {"300 K": -130, "600 K": -125, "900 K": -137}, "gap_of_these_bands_eV": 6.12}, "structure": {"cell": {"a": 9.06, "c": 10.428}, "sites": [["Lu", "18f", 0.0418, 0.2679, 0.2034], ["Al", "3a", 0, 0, 0], ["Al", "3b", 0, 0, 0.5], ["O", "18f", 0.0274, 0.1818, 0.8888], ["O", "18f", 0.0272, 0.1975, 0.4028]], "relaxed_in": "r²SCAN", "starting_structure": "a calculated one from the Materials Project"}, "ground_state": {"method": "r²SCAN", "program": "dft", "energy_above_hull_meV_per_atom": 33, "magnetic_order": "none"}, "notes_on_the_results": {"notes": ["The bands are r²SCAN's, corrected by a fit to HSE06's own levels at 48 k-points. Near the edges the fit misses a point that is left out of it by about 14 meV, on average.", "The bands have a gap of 6.12 eV, against a gap of 4.84 eV in r²SCAN with spin–orbit coupling.", "Within 0.3 eV of their bottom, the conduction bands have minima at Γ (one valley). Near the valence band's top the fit misses one of HSE06's own levels by 50 meV.", "A null Seebeck coefficient at one doping is where the Fermi level would lie over 0.5 eV beyond the gap, which wasn't calculated."]}, "run_times": {"this_property": ["r²SCAN+SOC single point with band energies, 6 runs (20 atoms, 54 k-points): from 17 s (bands at 8 k-points) to 42 s (bands at 66 k-points) on 16 vCPUs (AMD EPYC), summing to 2.7 min.", "Gaussian-process model of a hybrid's correction to the bands, 4 runs: 1 to 2 s each on 4 vCPUs (AMD EPYC), summing to 6 s.", "HSE06+SOC single point with band energies, 7 runs (20 atoms, 3×3×3 k-mesh, bands at 6 k-points, light settings): 1.8 to 2.6 min each on 32 vCPUs (AMD EPYC), summing to 15 min.", "BoltzTraP2, band interpolation and Boltzmann transport (20 atoms, 18 bands, 124 irreducible k-points): 7 s on 4 vCPUs (AMD EPYC).", "BoltzTraP2, band interpolation and search for valleys (20 atoms, 18 bands, 124 irreducible k-points): 3 s on 4 vCPUs (AMD EPYC).", "Together these used 8.7 vCPU-hours."]}}